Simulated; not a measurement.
{"material": "amorphous SiO₂/largely crystalline HfO₂ with an oxide layer of 75% Gd and 25% Zr", "family": "dipole layers between amorphous silica and largely crystalline hafnia", "design": {"dopant": "Zr", "codopant": "Gd", "share": 75}, "added_cations_1e14_per_cm2": {"Gd": 5.44, "Zr": 1.81}, "method": "Learned potentials made this structure. NEP89 quenched the two films, and PET-MAD relaxed them, and then, with every mass set to 25 u, melted the middle of the stack at 5000 K, held it at 3200 K for 4.5 ps, cooled it to 1400 K in 9 ps and then to 100 K, and relaxed it. r²SCAN in VASP at 420 eV (PAW, Γ point, dipole correction) then relaxed it for up to 12 steps, towards 0.12 eV/Å. Atoms tagged 0 stayed where the potentials put them, and those tagged 2 moved as one body. A threshold shift is the vacuum step of a blank, which is the same stack with a layer of HfO₂, less this stack's. The learned potential is poor for open 4f shells, so it melted Y in place of Gd, and only the DFT relaxation tells the two apart. There Gd is trivalent, with its 4f electrons held in the core, so their levels are left out of the gap. Our DFT code has no PAW file of Eu, Gd or Yb with 4f in the core, so VASP calculated these cells. The undoped ones are our DFT code's.", "check_against_measurements": "This method missed its check: for six elements, differences between mean shifts were 0.32 V off, where 0.25 was allowed and predicting no change gives 0.44. That supports a large change's direction, and not its size. The other quantities are unchecked. Measured with Gd alone, in other stacks: about −0.35 V from a cap of unknown dose, though +0.11 V without the gate's silicon overlayer (Caraveo-Frescas et al., Applied Physics Letters, 2012). No measured shift was compared for Zr.", "limits": "There is no silicon channel, gate metal or fixed charge, and the layer was put at the interface by hand. The potentials have no explicit long-range electrostatics. PET-MAD's energies favour large dipoles more than r²SCAN's do, so it probably exaggerates differences between layers. The slab's free faces can set its gap. The melt's height is fixed by an assumed volume for each oxide, which the added thickness mostly repeats.", "note": "This is one small glass. Its step scatters from glass to glass by 0.6 to 1.2 V, depending on the layer, so only the mean of many is a prediction. A state's shares are of its weight inside VASP's PAW spheres, and another division would give other shares.", "zero_of_the_shifts": "The blank only adds HfO₂ to HfO₂, which should shift nothing, yet its vacuum step lies 0.26 ± 0.05 V from that of the stack with no layer, for an unknown cause. So the zero of these shifts is unsure by about that much, and those from the blank were mostly more negative than the measured ones. This layer's mean shift is negative from the blank and positive from the stack with no layer, so the calculation doesn't show which way it moves a threshold.", "threshold_shift_of_all_cells_V": {"mean": -0.244, "standard_error": 0.07, "cells": 128, "mean_from_the_stack_with_no_layer": 0.021}, "r2SCAN": {"vacuum_step_hafnia_less_silica_eV": -1.59, "slab_gap_eV": 4.471, "highest_filled_state_shares": {"Si": 0.0, "O": 0.92, "Hf": 0.01, "Gd": 0.07, "Zr": 0.0}, "lowest_empty_state_shares": {"Si": 0.0, "O": 0.15, "Hf": 0.85, "Gd": 0.01, "Zr": 0.0}, "threshold_shift_V": -0.262, "largest_force_left_eV_per_angstrom": 0.121, "dopants": {"Gd": {"effective_coordination_number": 5.14, "oxygen_bond_angstrom": 2.303, "share_of_its_oxygens_on_Si": 0.55, "share_of_its_oxygens_on_Hf": 0.48}, "Zr": {"effective_coordination_number": 4.73, "oxygen_bond_angstrom": 2.028, "share_of_its_oxygens_on_Si": 0.44, "share_of_its_oxygens_on_Hf": 0.33}}, "Si_O_Si_bridges": 41, "oxygens_on_one_Si": 15, "O_O_bonds": 0}, "structure_from_the_learned_potentials": {"cell_angstrom": [10.5, 10.5, 29.0], "elements": "Si Si Si O O O O O Si O O O O O O O O O Si O Si O O O Si O O O O O Si O Si O O Si Si O Si Si Si O O O Si O O O Si O O Si O Si Si O O O O O O O O Si O O O Si Si O Si Si Hf O O Hf Hf O Hf O O O O O O Hf O Hf O Hf Hf O O Hf Hf O O O O Hf O O Hf O O O O Hf Hf Hf O Hf O O O O O Hf O O O O O Hf O Hf Hf O Hf O O O Hf O Hf O O O O O Hf O O O O O O Gd Zr O O Gd O O O O Gd O O O Gd Zr Gd O Gd", "tags": "101000110010010110110100101010110101100011110110011011010001100101011000122122212221121222221212122211121121112211112121112121221111222221211121111111111111111111111", "positions_angstrom": [[5.917, 7.06, 11.158], [5.356, 6.507, 5.854], [5.392, 1.951, 9.226], [4.18, 5.397, 5.693], [1.628, 4.806, 5.621], [1.114, 8.47, 7.788], [2.355, 1.604, 13.44], [5.742, 3.246, 12.092], [8.049, 5.33, 6.066], [6.78, 2.412, 8.519], [1.166, 10.493, 15.309], [6.089, 2.103, 6.002], [2.906, 4.525, 7.917], [1.891, 9.85, 12.433], [0.042, 10.028, 5.989], [8.007, 2.306, 11.965], [6.088, 5.379, 11.054], [6.75, 5.894, 5.261], [2.801, 5.632, 9.128], [7.491, 7.378, 11.5], [1.043, 8.726, 6.196], [5.503, 7.867, 9.802], [2.514, 9.02, 5.637], [9.442, 9.755, 8.322], [0.493, 1.769, 9.522], [4.476, 9.098, 7.54], [3.59, 4.233, 12.35], [7.927, 3.803, 6.574], [3.915, 0.13, 15.025], [8.487, 1.21, 6.771], [0.234, 4.662, 10.395], [1.635, 1.265, 10.632], [0.017, 8.71, 8.946], [10.285, 4.624, 11.918], [3.513, 2.834, 5.98], [1.462, 0.881, 12.229], [9.07, 1.088, 11.656], [0.571, 7.324, 5.535], [4.574, 1.642, 6.353], [4.758, 7.742, 8.374], [8.164, 2.922, 16.396], [9.567, 1.296, 10.133], [4.596, 3.196, 9.849], [5.93, 1.143, 13.404], [0.358, 5.767, 5.974], [0.685, 3.345, 9.6], [0.713, 9.004, 10.366], [5.62, 6.753, 7.437], [9.351, 6.058, 8.5], [1.346, 5.724, 9.883], [9.189, 5.006, 9.73], [4.083, 9.208, 5.959], [3.846, 5.467, 10.316], [1.043, 8.554, 11.927], [9.804, 0.37, 7.193], [9.585, 7.437, 9.254], [4.896, 7.964, 5.235], [0.142, 5.61, 7.595], [4.504, 1.344, 7.958], [5.879, 1.1, 10.57], [1.856, 7.246, 12.253], [0.369, 1.413, 7.898], [4.37, 0.25, 5.535], [4.708, 4.28, 11.091], [9.456, 5.36, 5.239], [10.136, 8.526, 12.763], [3.315, 7.041, 8.54], [2.466, 0.849, 15.021], [6.427, 1.75, 11.993], [8.207, 6.273, 7.386], [3.06, 4.377, 6.294], [7.349, 2.369, 6.983], [6.471, 7.677, 18.362], [9.946, 5.165, 23.709], [6.449, 7.972, 23.764], [8.243, 10.1, 19.658], [1.199, 9.123, 23.333], [9.948, 10.415, 23.71], [8.196, 3.873, 23.338], [2.919, 0.99, 19.99], [1.198, 7.654, 21.943], [1.196, 5.129, 21.751], [2.946, 5.166, 23.705], [3.013, 9.03, 19.344], [8.133, 4.3, 15.573], [2.948, 1.29, 22.235], [1.349, 3.484, 18.369], [8.2, 9.122, 23.338], [6.444, 2.723, 23.765], [6.447, 1.286, 22.24], [1.197, 3.874, 23.333], [8.195, 2.402, 21.951], [4.56, 6.636, 18.165], [2.948, 6.54, 22.235], [8.155, 4.853, 19.65], [4.706, 10.379, 21.752], [8.742, 0.61, 18.02], [2.948, 7.976, 23.76], [4.703, 5.13, 21.753], [4.698, 3.873, 23.335], [1.107, 0.945, 18.087], [4.023, 3.32, 19.121], [1.226, 10.08, 19.61], [8.198, 7.652, 21.949], [4.663, 1.108, 17.899], [8.277, 6.114, 18.029], [8.197, 5.126, 21.755], [4.988, 5.746, 16.22], [9.924, 7.53, 18.408], [2.798, 2.1, 18.071], [4.7, 7.654, 21.947], [9.945, 1.287, 22.238], [6.509, 7.035, 16.216], [9.858, 3.769, 19.836], [2.776, 2.174, 15.981], [4.855, 4.699, 14.611], [8.197, 10.377, 21.755], [6.035, 2.565, 18.445], [6.447, 5.164, 23.712], [9.978, 1.036, 20.148], [6.49, 6.349, 20.02], [1.118, 6.349, 18.128], [1.196, 10.379, 21.751], [10.024, 2.228, 18.473], [9.951, 7.975, 23.761], [4.727, 10.19, 19.464], [4.701, 9.123, 23.336], [1.195, 2.402, 21.944], [1.094, 5.039, 19.638], [6.449, 3.818, 19.998], [6.464, 1.081, 19.91], [9.904, 6.265, 20.098], [6.449, 6.537, 22.239], [4.698, 2.404, 21.945], [9.947, 6.538, 22.237], [6.448, 10.413, 23.714], [2.949, 10.416, 23.703], [5.595, 4.387, 17.554], [2.946, 2.726, 23.759], [6.393, 9.028, 19.898], [4.758, 5.125, 19.605], [2.918, 5.871, 20.132], [9.948, 2.725, 23.762], [0.798, 8.975, 17.821], [5.287, 9.179, 17.591], [9.592, 2.176, 16.315], [7.89, 9.511, 14.87], [2.692, 7.791, 17.484], [8.249, 8.612, 13.043], [9.963, 8.96, 19.946], [8.153, 10.296, 11.911], [9.805, 10.038, 16.259], [5.026, 7.365, 12.45], [8.294, 6.531, 13.786], [9.774, 7.569, 16.258], [8.2, 8.698, 18.082], [4.348, 2.79, 13.843], [6.787, 2.001, 16.357], [3.384, 6.807, 15.614], [10.392, 1.151, 12.6], [3.407, 6.285, 13.29], [8.35, 6.321, 15.76], [8.184, 5.154, 12.048], [8.101, 3.278, 18.067], [5.92, 10.478, 15.731]]}, "structure_after_r2SCAN": {"cell_angstrom": [10.5, 10.5, 29.0], "elements": "Si Si Si O O O O O Si O O O O O O O O O Si O Si O O O Si O O O O O Si O Si O O Si Si O Si Si Si O O O Si O O O Si O O Si O Si Si O O O O O O O O Si O O O Si Si O Si Si Hf O O Hf Hf O Hf O O O O O O Hf O Hf O Hf Hf O O Hf Hf O O O O Hf O O Hf O O O O Hf Hf Hf O Hf O O O O O Hf O O O O O Hf O Hf Hf O Hf O O O Hf O Hf O O O O O Hf O O O O O O Gd Zr O O Gd O O O O Gd O O O Gd Zr Gd O Gd", "tags": "101000110010010110110100101010110101100011110110011011010001100101011000122122212221121222221212122211121121112211112121112121221111222221211121111111111111111111111", "positions_angstrom": [[5.996, 7.046, 11.079], [5.356, 6.507, 5.854], [5.399, 1.921, 9.202], [4.18, 5.397, 5.693], [1.628, 4.806, 5.621], [1.114, 8.47, 7.788], [2.512, 1.54, 13.256], [5.902, 3.227, 11.976], [8.049, 5.33, 6.066], [6.78, 2.412, 8.519], [1.256, 10.441, 15.056], [6.089, 2.103, 6.002], [2.906, 4.525, 7.917], [2.046, 9.798, 12.304], [0.042, 10.028, 5.989], [8.091, 2.219, 11.974], [6.066, 5.363, 10.97], [6.75, 5.894, 5.261], [2.78, 5.633, 9.126], [7.58, 7.299, 11.319], [1.043, 8.726, 6.196], [5.512, 7.888, 9.779], [2.514, 9.02, 5.637], [9.442, 9.755, 8.322], [0.549, 1.785, 9.479], [4.476, 9.098, 7.54], [3.672, 4.103, 12.308], [7.927, 3.803, 6.574], [3.951, -0.137, 14.839], [8.487, 1.21, 6.771], [0.229, 4.647, 10.375], [1.721, 1.228, 10.507], [0.017, 8.71, 8.946], [10.27, 4.51, 11.89], [3.513, 2.834, 5.98], [1.585, 0.822, 12.09], [9.166, 1.026, 11.595], [0.571, 7.324, 5.535], [4.574, 1.642, 6.353], [4.758, 7.742, 8.374], [8.268, 2.854, 16.038], [9.616, 1.34, 10.088], [4.594, 3.162, 9.812], [5.978, 1.066, 13.298], [0.358, 5.767, 5.974], [0.748, 3.355, 9.582], [0.69, 9.036, 10.358], [5.62, 6.753, 7.437], [9.351, 6.058, 8.5], [1.319, 5.737, 9.863], [9.19, 4.975, 9.703], [4.083, 9.208, 5.959], [3.791, 5.432, 10.352], [1.096, 8.544, 11.88], [9.804, 0.37, 7.193], [9.599, 7.43, 9.254], [4.896, 7.964, 5.235], [0.142, 5.61, 7.595], [4.504, 1.344, 7.958], [5.905, 1.042, 10.513], [1.844, 7.186, 12.124], [0.369, 1.413, 7.898], [4.37, 0.25, 5.535], [4.745, 4.236, 11.032], [9.456, 5.36, 5.239], [10.243, 8.581, 12.798], [3.315, 7.041, 8.54], [2.593, 0.723, 14.778], [6.499, 1.685, 11.906], [8.207, 6.273, 7.386], [3.06, 4.377, 6.294], [7.349, 2.369, 6.983], [6.561, 7.623, 18.077], [10.058, 5.091, 23.336], [6.561, 7.898, 23.392], [8.344, 10.038, 19.313], [1.312, 9.049, 22.961], [10.06, 10.341, 23.338], [8.309, 3.799, 22.966], [3.032, 0.95, 19.653], [1.31, 7.579, 21.57], [1.308, 5.055, 21.378], [3.059, 5.092, 23.332], [3.1, 9.004, 19.059], [8.258, 4.194, 15.147], [3.06, 1.216, 21.862], [1.494, 3.417, 18.03], [8.312, 9.048, 22.965], [6.557, 2.649, 23.393], [6.559, 1.212, 21.867], [1.309, 3.799, 22.96], [8.307, 2.328, 21.579], [4.689, 6.564, 17.872], [3.061, 6.466, 21.862], [8.281, 4.768, 19.303], [4.818, 10.305, 21.38], [8.824, 0.556, 17.687], [3.061, 7.902, 23.388], [4.815, 5.056, 21.38], [4.81, 3.799, 22.963], [1.228, 0.891, 17.762], [4.179, 3.243, 18.766], [1.305, 10.023, 19.271], [8.31, 7.578, 21.576], [4.796, 1.026, 17.581], [8.431, 6.022, 17.709], [8.309, 5.052, 21.382], [5.137, 5.722, 15.94], [10.044, 7.467, 18.096], [2.926, 2.021, 17.796], [4.812, 7.58, 21.574], [10.058, 1.213, 21.865], [6.646, 7.003, 15.968], [9.982, 3.7, 19.446], [2.973, 2.067, 15.713], [5.216, 4.713, 14.327], [8.309, 10.303, 21.383], [6.158, 2.496, 18.107], [6.559, 5.089, 23.339], [10.084, 0.978, 19.783], [6.617, 6.269, 19.674], [1.233, 6.305, 17.806], [1.308, 10.305, 21.378], [10.149, 2.163, 18.103], [10.063, 7.901, 23.388], [4.83, 10.122, 19.148], [4.813, 9.049, 22.963], [1.308, 2.328, 21.571], [1.212, 4.978, 19.276], [6.58, 3.744, 19.647], [6.575, 1.017, 19.572], [10.023, 6.189, 19.756], [6.561, 6.463, 21.866], [4.81, 2.33, 21.573], [10.059, 6.464, 21.864], [6.56, 10.339, 23.341], [3.061, 10.342, 23.331], [5.721, 4.325, 17.226], [3.058, 2.652, 23.386], [6.496, 8.972, 19.584], [4.884, 5.044, 19.265], [3.035, 5.774, 19.772], [10.06, 2.651, 23.39], [0.89, 8.921, 17.523], [5.302, 9.062, 17.338], [9.699, 2.104, 15.978], [7.928, 9.418, 14.629], [2.822, 7.787, 17.145], [8.32, 8.502, 12.837], [10.058, 8.899, 19.622], [8.237, 10.234, 11.76], [9.866, 9.935, 15.916], [5.156, 7.408, 12.393], [8.367, 6.471, 13.579], [9.895, 7.492, 15.968], [8.295, 8.616, 17.783], [4.489, 2.761, 13.823], [6.869, 1.966, 16.02], [3.482, 6.66, 15.333], [10.513, 1.069, 12.501], [3.474, 6.25, 13.071], [8.479, 6.221, 15.519], [8.111, 4.853, 12.076], [8.214, 3.231, 17.698], [6.006, 10.364, 15.467]]}, "run_times": ["melt and quench of 2 cells with the learned potential PET-MAD, 64 runs (165 atoms): 2,067 to 12,737 s each on 4 vCPUs (AMD EPYC, Intel Xeon).", "r²SCAN relaxation in VASP, 128 runs (165 atoms): 1,001 to 4,158 s each on 16 vCPUs (AMD EPYC, Intel Xeon).", "HSE06 single point in VASP, 4 runs (165 atoms): 1,374 to 1,859 s each on 16 vCPUs (AMD EPYC, Intel Xeon)."]}